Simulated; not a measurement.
{"formula": "PtAl", "space_group": "P2_13", "property": "shifts of the vibrations at Γ with pressure", "method": {"name": "harmonic modes at Γ, from force constants by perturbation theory in r²SCAN, in cells with 2% less and more volume, with the shape and atoms relaxed", "program": "The DFT code, with our own scripts for the modes and their slopes", "known_error": "In our only test on a metal, Sb, the slope was nearly twice the measured one, while in 14 insulators without moments, half of 62 measured slopes, all under 10 cm⁻¹ per GPa, were met within 0.4."}, "notes": ["A Grüneisen parameter is −d ln ν/d ln V, and a slope is that times the frequency over the bulk modulus, both at zero pressure and 0 K.", "In our tests, two codes' Grüneisen parameters differed by up to 0.15 for lines above 170 cm⁻¹, and mostly by up to 0.4 for those from 90 to 150, and none under 90 was compared. For a line near 90 cm⁻¹ that pressure softens fast, they were −5.9 and −4.4.", "The k-points can move a metal's low modes far: in our tests a denser mesh raised one by half in one metal, and made a large imaginary one real in another.", "The values leave out spin–orbit coupling."], "caution": "Some of these results are doubtful; see the notes after them.", "values": {"highest_mode_slope_cm-1_per_GPa": 3.5, "highest_mode_gruneisen_parameter": 2.08, "least_gruneisen_parameter_of_modes_from_50_cm-1": 1.6, "modes": [{"frequency_cm-1": 98, "symmetry": "A", "allowed_in": "Raman", "gruneisen_parameter": 3.1, "slope_cm-1_per_GPa": 1.5, "kinetic_energy_and_motion": "Pt 100%"}, {"frequency_cm-1": 108, "symmetry": "T", "allowed_in": "Raman and infrared", "gruneisen_parameter": 2.0, "slope_cm-1_per_GPa": 1.1, "kinetic_energy_and_motion": "Pt 95%"}, {"frequency_cm-1": 109, "symmetry": "E", "allowed_in": "Raman", "gruneisen_parameter": 1.6, "slope_cm-1_per_GPa": 0.8, "kinetic_energy_and_motion": "Pt 96%"}, {"frequency_cm-1": 124, "symmetry": "T", "allowed_in": "Raman and infrared", "gruneisen_parameter": 2.0, "slope_cm-1_per_GPa": 1.2, "kinetic_energy_and_motion": "Pt 97%"}, {"frequency_cm-1": 254, "symmetry": "T", "allowed_in": "Raman and infrared", "gruneisen_parameter": 2.33, "slope_cm-1_per_GPa": 2.9, "kinetic_energy_and_motion": "Al 88%"}, {"frequency_cm-1": 264, "symmetry": "E", "allowed_in": "Raman", "gruneisen_parameter": 2.21, "slope_cm-1_per_GPa": 2.9, "kinetic_energy_and_motion": "Al 96%"}, {"frequency_cm-1": 301, "symmetry": "T", "allowed_in": "Raman and infrared", "gruneisen_parameter": 2.1, "slope_cm-1_per_GPa": 3.1, "kinetic_energy_and_motion": "Al 96%"}, {"frequency_cm-1": 303, "symmetry": "A", "allowed_in": "Raman", "gruneisen_parameter": 2.18, "slope_cm-1_per_GPa": 3.2, "kinetic_energy_and_motion": "Al 100%"}, {"frequency_cm-1": 341, "symmetry": "T", "allowed_in": "Raman and infrared", "gruneisen_parameter": 2.08, "slope_cm-1_per_GPa": 3.5, "kinetic_energy_and_motion": "Al 96%"}], "bulk_modulus_GPa": 203}, "structure": {"cell": {"a": 4.879}, "sites": [["Pt", "4a", 0.0951, 0.0951, 0.0951], ["Al", "4a", 0.4059, 0.4059, 0.4059]], "relaxed_in": "r²SCAN", "starting_structure": "a calculated one from the Materials Project"}, "ground_state": {"method": "r²SCAN", "program": "dft", "energy_above_hull_meV_per_atom": 0, "magnetic_order": "none"}, "notes_on_the_results": {"notes": ["If it's really a metal, free electrons largely hide the infrared lines.", "A separate calculation of its harmonic spectrum, by frozen waves, found no imaginary mode at its own wavevectors.", "The remaining notes are on the crystal's structure and ground state.", "Learned potentials relaxed some other structures of this formula and put them higher, and DFT didn't calculate them, so one may still be lower.", "Spin–orbit coupling takes the ground state's density of states at the Fermi level from 0.14 to 0.17 per eV per atom."]}, "run_times": {"this_property": ["r²SCAN relaxation in a fixed cell, 3 runs (8 atoms, 686 k-points): from 6 s (2 steps) to 11 s (3 steps) on 16 vCPUs (AMD EPYC), summing to 26 s.", "r²SCAN DFPT Γ-point phonons with their ground state, 3 runs (8 atoms, 686 k-points): 91 s to 1.8 min each on 16 vCPUs (AMD EPYC), summing to 5.0 min.", "Together these used 87 vCPU-minutes."]}}